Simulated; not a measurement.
{"formula": "Mg2MnSe3", "space_group": "Imm2", "property": "refractive index and optical absorption", "method": {"name": "r²SCAN+rVV10 by independent particles, moved to HSE06's gap, without excitons, local fields, phonons or spin–orbit coupling", "program": "dft", "known_error": "We have no test on magnets, and in our tests on 54 other crystals with direct gaps over 1.2 eV, it missed the refractive index measured below the gap by 3% on average."}, "notes": ["In a magnet one shift for all transitions is crude, and those within an ion's own shell, which colour many such crystals, are missing.", "The onsets share the error of HSE06's gap. In our tests on eight chalcogenides of divalent manganese, HSE06 missed the measured gap by 0.3 eV on average, and was about 1 eV too narrow in the one oxide.", "The remaining notes are on the crystal's structure and ground state.", "Without a U, the gap in r²SCAN+rVV10 of a compound with moments on an open d shell can be several times too narrow.", "r²SCAN+rVV10 can choose the wrong magnetic order, or give one to a crystal that really has none."], "structure": {"cell": {"a": 4.164, "b": 12.519, "c": 5.9}, "sites": [["Mg", "4d", 0, 0.3338, 0], ["Mn", "2a", 0, 0, -0.0005], ["Se", "2b", 0, 0.5, 0.2555], ["Se", "4d", 0, 0.1653, 0.2475]], "relaxed_in": "r²SCAN+rVV10", "starting_structure": "a calculated one from the Alexandria database"}, "values": {"refractive_index_at_long_wavelengths": 2.17, "electronic_permittivity": 4.72, "refractive_index_at_589_nm": 2.27, "refractive_index_at_589_nm_by_polarisation": {"along a": 2.3, "along b": 2.26, "along c": 2.26}, "birefringence_at_long_wavelengths": 0.025, "birefringence_at_589_nm": 0.037, "abbe_number": 15, "onset_of_direct_absorption_at_1_per_μm_eV": 3.46, "onset_above_band_gap_eV": 0.07, "onset_of_direct_absorption_at_10_per_μm_eV": 3.87, "direct_absorption_at_589_nm_per_μm": 0, "efficiency_of_an_ideal_solar_cell_0.5_μm_thick_by_direct_absorption_percent": 1.5}, "ground_state": {"method": "r²SCAN+rVV10", "program": "dft", "energy_above_hull_meV_per_atom": 32, "magnetic_order": "antiferromagnetic"}, "notes_on_the_results": {"notes": ["Every transition is moved up by 0.57 eV, which makes the least direct gap 3.40 eV, as in HSE06. That is also its band gap, to within 0.02 eV.", "The transition across r²SCAN+rVV10's least direct gap is allowed: its Kane energy 2|p|²/m is 2.26 eV, as a mean over polarisations (0.02 along a, 6.8 along b and 0.00 along c). Another strong transition lies only 0.09 eV higher, and isn't counted.", "Some polarisation reaches 1 per μm at 3.41 eV, and at 3.52 eV all of them do, a spread of 0.11 eV. By axis, it is first reached at 3.51 eV along a, 3.41 eV along b and 3.48 eV along c.", "Up to 10 eV, the mean ε₂, smoothed, has peaks of 2.5 at 4.2 eV, 6.9 at 5.4 eV, 8.1 at 7.2 eV and 7.2 at 8.5 eV."]}, "run_times": {"this_property": ["HSE06 single point with band energies (12 atoms, 30 k-points, bands at 4 k-points, spin-polarised): 67 s on 16 vCPUs (AMD EPYC).", "r²SCAN+rVV10 single point with independent-particle optics, 2 runs (12 atoms, 147 k-points, spin-polarised): 49 s (1 k-point for the optics, 35 empty bands) and 11 min (66 empty bands) on 16 vCPUs (AMD EPYC).", "Together these used 3.4 vCPU-hours."]}}